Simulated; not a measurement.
{"formula": "WCl4", "space_group": "P-1", "property": "effective masses", "method": {"name": "r²SCAN+U+rVV10 without spin–orbit coupling or phonons, as the bare bands' conductivity masses, averaged over each edge's carriers at 300 K", "program": "The DFT code and BoltzTraP2 26.3.1"}, "notes": ["A carrier's mass is the harmonic mean over directions.", "The distance to the next band is the least at one k-point, among the states within 0.1 eV of the edge.", "Spin–orbit coupling on its heavy atoms can change the masses markedly.", "The moments are held in their order, which a real crystal may have lost at 300 K. Another order, even of nearly the same energy, can halve or double a heavy mass.", "Values are capped at 50 mₑ. A heavier mass is only rough, and the interpolation's noise can make it far too light.", "These masses can depend strongly on the U, and with the same U two codes differed by a quarter in one of our tests. Real carriers in such a crystal may hop as small polarons, which are left out.", "The remaining notes are on the crystal's structure and ground state.", "The magnetic orders were compared without spin–orbit coupling, which is strong on W, and can change which is lowest.", "r²SCAN+U+rVV10 can choose the wrong magnetic order, or give one to a crystal that really has none.", "With a U, an order of the d orbitals can distort a crystal far more than it really does."], "caution": "Some of these results are doubtful; see the notes after them.", "values": {"electron_mass_mₑ": 4.0, "electron_masses_by_direction_mₑ": {"along c": 1.4, "at 18° from a": "over 50", "at 4° from the normal to the ac plane": "over 50"}, "electron_density_of_states_mass_mₑ": 7.3, "effective_density_of_conduction_states_at_300_K_per_cm3": 5e+20, "distance_to_the_next_conduction_band_of_its_spin_eV": 0.11, "hole_mass_mₑ": 10, "hole_masses_by_direction_mₑ": {"at 3° from b": 4.1, "at 21° from [111]": 23, "at 7° from [10−1]": "over 50"}, "hole_density_of_states_mass_mₑ": 10, "effective_density_of_valence_states_at_300_K_per_cm3": 7.9e+20, "distance_to_the_next_valence_band_of_its_spin_eV": 0.14}, "structure": {"cell": {"a": 6.724, "b": 6.839, "c": 6.901, "alpha": 104.88, "beta": 106.7, "gamma": 115.57}, "sites": [["W", "2i", 0.2459, 0.2465, 0.0004], ["Cl", "2i", 0.0221, 0.7996, 0.8192], ["Cl", "2i", 0.0363, 0.7713, 0.3012], ["Cl", "2i", 0.4701, 0.7349, 0.6989], ["Cl", "2i", 0.4792, 0.6938, 0.1745]], "relaxed_in": "r²SCAN+U+rVV10 (U = 3 eV on W)", "starting_structure": "a calculated one from the Materials Project"}, "ground_state": {"method": "r²SCAN+U+rVV10", "program": "dft", "energy_above_hull_meV_per_atom": 31, "magnetic_order": "antiferromagnetic"}, "notes_on_the_results": {"notes": ["Electrons: 1.38 mₑ along c, 54 at 18° from a and 140 at 4° from the normal to the ac plane, with a harmonic mean of 4.01. Their density-of-states mass, with all bands and valleys, is 7.34 mₑ. At the edge's own wavevector, the next band of its spin lies 0.17 eV higher. Among the states within 0.1 eV of the edge, that vertical distance falls to about 0.11 eV.", "Holes: 4.14 mₑ at 3° from b, 22.6 at 21° from [111] and 220 at 7° from [10−1], with a harmonic mean of 10.3. Their density-of-states mass, with all bands and valleys, is 9.99 mₑ. At the edge's own wavevector, the next band of its spin lies 0.17 eV lower. Among the states within 0.1 eV of the edge, that vertical distance falls to about 0.14 eV.", "The magnetic cell is twice as large as the crystal's primitive cell. That folds the bands, so the next band can be the same one, brought from another wavevector.", "The remaining notes are on the crystal's structure and ground state.", "The crystal's relaxation began in space group C2/m with 10 atoms in the primitive cell, and didn't keep that symmetry.", "Another structure of this formula, one built by analogy with a form of MoCl₄, in space group P2/c, lies 29 meV per atom below the crystal.", "The gap in r²SCAN+U+rVV10 may be too narrow, but a U on Mo or W can also open a gap in a crystal that is really a metal."], "on_the_method": {"known_error": "We have no test on magnets or on bands as narrow as its electrons' and holes', whose masses depend strongly on the functional and the U, and whose real carriers often hop as small polarons."}}, "run_times": {"this_property": ["r²SCAN+U+rVV10 single point with band energies, 6 runs (20 atoms, 90 k-points, spin-polarised): from 22 s (bands at 2 k-points) to 99 s (bands at 300 k-points) on 16 vCPUs (AMD EPYC), summing to 5.9 min.", "BoltzTraP2, band interpolation and Boltzmann transport (20 atoms, 8 bands, 416 irreducible k-points): 5 s on 4 vCPUs (AMD EPYC).", "Together these used 95 vCPU-minutes."]}}